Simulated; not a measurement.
{"formula": "MgSe", "space_group": "F-43m", "property": "lattice thermal conductivity", "of": {"temperature_K": 300}, "method": {"name": "the phonons' Boltzmann equation with three-phonon, four-phonon and isotope scattering, and wave-like tunnelling between branches, on forces from r²SCAN+rVV10", "program": "The DFT code, phono3py 4.13 and FourPhonon 1.3, with our own scripts for the force constants", "known_error": "In our test of r²SCAN near 300 K on 44 crystals that are bonded in three dimensions, it lay typically 13% above single crystals' measured values and 50% above polycrystals', and one in ten was off by a factor of 2."}, "notes": ["The conductivity is a mean over directions, for the perfect lattice as it is at 0 K, whether or not that survives to this temperature.", "The force constants were fitted to the forces in 76 randomly displaced supercells, with Born charges found by perturbation theory with r²SCAN.", "The strongest bonds set the cubic forces' share, which says little of a loosely held atom.", "The carriers' medians are weighted by the heat that each mode carries, and that of the free path needn't be the product of the other two. These medians follow whichever modes still carry the heat, so more scattering can raise them.", "Branches are counted from the lowest at each wavevector.", "The phonons' mesh has 9,261 wavevectors, and a listed mode's share of the heat is that of all its equivalent wavevectors together. The modes nearest Γ also stand for the longer waves that the mesh misses, so their shares, and those of the lowest frequencies, depend on the mesh. The four-phonon rates are sampled at random, so the lifetime and share of a mode that is scattered mostly that way can be far off.", "Tunnelling between branches is in the conductivity, and is left out of the shares of the heat and of the medians. Tunnelling isn't calculated again for any figure in grains, with one isotope or without four-phonon scattering.", "The grains' walls are taken to scatter every phonon.", "Wavevectors q are in the reciprocal axes of the conventional cell.", "The remaining notes are on the crystal's structure and ground state.", "The gap in r²SCAN+rVV10 is typically 20 to 30% too narrow, by our tests."], "structure": {"cell": {"a": 5.928}, "sites": [["Mg", "4a", 0, 0, 0], ["Se", "4c", 0.25, 0.25, 0.25]], "relaxed_in": "r²SCAN+rVV10", "starting_structure": "a calculated one from the Open Quantum Materials Database"}, "values": {"conductivity_W_per_m_K": 25, "isotopically_pure_conductivity_W_per_m_K": 28, "conductivity_in_100_nm_grains_W_per_m_K": 12, "lattice_thermal_diffusivity_mm2_per_s": 17, "isochoric_heat_capacity_MJ_per_m3_K": 1.46, "heat_carriers": {"median_free_path_nm": 84, "median_speed_km_per_s": 2.6, "median_lifetime_ps": 30, "percent_of_heat_capacity_that_carries_half_the_heat": 4.0}, "frequency_below_which_heat_is_carried_cm-1": {"50%": 62, "90%": 102}, "percent_of_heat_by_frequency_cm-1": {"0 to 20": 7, "20 to 40": 20, "40 to 60": 21, "60 to 80": 23, "80 to 100": 18, "100 to 120": 6, "120 to 140": 3, "over 140": 3}, "percent_of_heat_by_branch": {"1": 27, "2": 41, "3": 31, "4": 0, "5": 0, "6": 1}, "modes_that_carry_the_most_heat": [{"branch": 3, "at": "q = (1/21, 1/21, 1/21)", "equivalent_wavevectors": 8, "frequency_cm-1": 25, "speed_km_per_s": 5.2, "lifetime_ps": 240, "percent_of_heat": 3.2}, {"branch": 3, "at": "q = (1/7, 1/21, 1/21)", "equivalent_wavevectors": 24, "frequency_cm-1": 42, "speed_km_per_s": 4.8, "lifetime_ps": 130, "percent_of_heat": 3.1}, {"branch": 3, "at": "q = (2/21, 2/21, 0)", "equivalent_wavevectors": 12, "frequency_cm-1": 36, "speed_km_per_s": 4.7, "lifetime_ps": 220, "percent_of_heat": 2.8}, {"branch": 3, "at": "q = (2/21, 0, 0)", "equivalent_wavevectors": 6, "frequency_cm-1": 23, "speed_km_per_s": 4.3, "lifetime_ps": 320, "percent_of_heat": 2.2}, {"branch": 1, "at": "q = (2/21, 0, 0)", "equivalent_wavevectors": 6, "frequency_cm-1": 14, "speed_km_per_s": 2.7, "lifetime_ps": 860, "percent_of_heat": 2.1}, {"branch": 2, "at": "q = (2/21, 0, 0)", "equivalent_wavevectors": 6, "frequency_cm-1": 14, "speed_km_per_s": 2.7, "lifetime_ps": 860, "percent_of_heat": 2.1}, {"branch": 2, "at": "q = (1/7, 1/21, 1/21)", "equivalent_wavevectors": 24, "frequency_cm-1": 22, "speed_km_per_s": 2.5, "lifetime_ps": 240, "percent_of_heat": 1.6}, {"branch": 1, "at": "q = (1/7, 1/21, 1/21)", "equivalent_wavevectors": 24, "frequency_cm-1": 21, "speed_km_per_s": 2.6, "lifetime_ps": 140, "percent_of_heat": 1.1}], "heat_capacity_weighted_anharmonic_linewidth_percent_of_frequency": 0.69, "cubic_forces_at_classical_thermal_displacements_percent_of_harmonic": 22, "four_phonon_percent_of_heat_carrying_phonons_scattering": 17, "tunnelling_percent_of_conductivity": 1}, "ground_state": {"method": "r²SCAN+rVV10", "program": "dft", "energy_above_hull_meV_per_atom": 24, "magnetic_order": "none"}, "notes_on_the_results": {"notes": ["The conductivity would be 22% higher without four-phonon scattering, and 4% lower in the relaxation-time approximation.", "Our own correction for the longest sound waves, which phono3py's mesh samples poorly, gives 6% of the conductivity.", "A separate calculation of its harmonic spectrum, by frozen waves, found no imaginary mode at its own wavevectors.", "The remaining notes are on the crystal's structure and ground state.", "The crystal lies 24 meV per atom above another structure of this formula, a measured one (COD 9008673) in space group Fm-3m."]}, "run_times": {"this_property": ["Drawing of randomly displaced supercells: 1 s on 4 vCPUs (Intel Xeon).", "r²SCAN+rVV10 single point, 36 runs: from 6 s (30 atoms, 2×2×2 k-mesh) to 24 s (30 atoms, 3×3×3 k-mesh) on 16 vCPUs (AMD EPYC), summing to 6.5 min.", "r²SCAN+rVV10 single point, 44 runs: from 7 s (16 atoms, 12 k-points) to 22 s (28 atoms, 2×2×2 k-mesh) on 4 vCPUs (AMD EPYC), summing to 12 min.", "r²SCAN DFPT permittivity and Born charges with their ground state (2 atoms, 6×6×6 k-mesh, 6×6×6 k-mesh for the density and further k-points of its own for the field's response): 4 s on 4 vCPUs (AMD EPYC).", "phono3py and FourPhonon, phonon Boltzmann transport with three-phonon scattering and randomly sampled four-phonon processes, after a fit of force constants to given forces (2 atoms, 9,261 three-phonon q-points): 79 s on 16 vCPUs (AMD EPYC).", "Together these used 2.9 vCPU-hours."]}}